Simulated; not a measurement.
{"formula": "Ba2ScF8", "space_group": "C2/m", "property": "orbital make-up of the electronic states", "method": {"name": "r²SCAN, with Löwdin's projections of the states", "program": "our DFT code", "known_error": "In our tests on 61 crystals, our DFT code and VASP agreed within 0.05 eV on a centre and 1 point on a share nine times in ten, but another choice of orbitals often changes a share by 10 to 60% of itself, and typically moves a centre by 0.1 eV, or by 0.3 for an early metal's d and 0.7 for a metal's p."}, "notes": ["Our DFT code projects the states on free atoms' orbitals, made orthogonal by Löwdin's method, and our own script averages over energy, so counts and shares are approximate.", "A shell's centre is the mean energy of the middle 80% of its filled states, over all its element's atoms, and its marks are the means around their 10% and 90% points. Its count includes its share of the bonds, so a formally empty shell has one too.", "What a shell has below the lowest energy that is counted, as in the 2s bands of N, O and F, is left out, so its count can be short.", "Energies are from the valence-band top, and states are counted down to −12 eV, or −17 for Ba 5p. A shell may have gaps between its marks, so its centre is a mean and needn't be a level. Weight in a distant band can pull a mark far out, and the centre too.", "The shares of the highest filled and the lowest empty state are means over any states that are degenerate with them. Those within 0.3 eV can differ, since a flatter band nearby can outweigh that state.", "The rest of the states lies in shells that aren't named, such as most elements' outer s, or in no orbital, as between the atoms. Most metals' empty p shells aren't projected on, so their neighbours' counts and shares take in part of that weight.", "The empty d shell of Ba is projected on for the shares, and not for the counts.", "The d shells of Ba and Sc are wide enough to take in part of the neighbours' states, so their weight in the filled states can be too high.", "These states are calculated without spin–orbit coupling, which would split Ba 5p.", "The remaining notes are on the crystal's structure and ground state.", "Where the moments lie on non-metals, the gap in r²SCAN can be far narrower than a hybrid functional's.", "r²SCAN can choose the wrong magnetic order, or give one to a crystal that really has none."], "caution": "The crystal's structure or ground state is in some doubt; see the notes after the results.", "structure": {"cell": {"a": 15.322, "b": 4.324, "c": 5.323, "beta": 109.93}, "sites": [["Ba", "4i", 0.3272, 0, 0.317], ["Sc", "2a", 0, 0, 0], ["F", "4i", 0.0843, 0, 0.3795], ["F", "4i", 0.1173, 0, 0.9175], ["F", "4i", 0.2773, 0, 0.7526], ["F", "4i", 0.4963, 0, 0.1748]], "relaxed_in": "r²SCAN", "starting_structure": "a calculated one from the Alexandria database"}, "values": {"filled_shells": {"Ba 5p": {"electrons_per_atom": 5.9, "centre_eV": -8.34, "lower_mark_eV": -8.6, "upper_mark_eV": -7.2}, "Sc 3d": {"electrons_per_atom": 1.0, "centre_eV": -2.33, "lower_mark_eV": -3.9, "upper_mark_eV": -1.1}, "F 2p": {"electrons_per_atom": 5.6, "centre_eV": -1.44, "lower_mark_eV": -3.9, "upper_mark_eV": -0.2}}, "shares_within_0.3_eV_of_the_valence_band_top_percent": {"F 2p": 95, "Ba 5d": 1, "the rest": 3}, "shares_within_0.3_eV_of_the_conduction_band_bottom_percent": {"F 2p": 96, "Ba 5d": 2, "the rest": 2}, "shares_of_the_highest_filled_state_percent": {"F 2p": 96, "Ba 5d": 1, "the rest": 2}, "shares_of_the_lowest_empty_state_percent": {"F 2p": 94, "Ba 5d": 3, "the rest": 2}, "other_spins_edge_below_the_valence_band_top_eV": 0.02, "other_spins_edge_above_the_conduction_band_bottom_eV": 6.09, "top_and_bottom_have_opposite_spins": false}, "ground_state": {"method": "r²SCAN", "program": "our DFT code", "energy_above_hull_meV_per_atom": 111, "magnetic_order": "ferromagnetic", "kind_of_order_is_decided_in_this_method": false}, "notes_on_the_results": {"notes": ["The highest energy at which Ba 5p holds most of the states is −8.09 eV, and the next band begins 2.05 eV above that.", "The remaining notes are on the crystal's structure and ground state.", "The magnetic order is undecided, since the lowest states are too close to rank with confidence.", "The gap depends on the order: in r²SCAN and on the same k-points, another state, with opposed spins and no net moment, has a gap that is 0.15 eV wider."]}, "run_times": {"this_property": ["Our DFT code, r²SCAN single point with density of states, 2 runs (11 atoms, 294 k-points, 2,156-point k-mesh for the density of states, spin-polarised): 49 to 80 s each on 16 vCPUs (AMD EPYC).", "Of these, the runs added for the analysis of the shells (methods run: r²SCAN) used 21 vCPU-minutes.", "Of these, the runs added for the analysis of the band edges (methods run: r²SCAN) used 13 vCPU-minutes.", "A calculation may also rest on runs that weren't added for it."]}}